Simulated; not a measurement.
{"formula": "Sn4SbTe7", "space_group": "P-3m1", "property": "Mössbauer parameters", "of": {"nucleus": "121Sb"}, "method": {"name": "r²SCAN+rVV10", "program": "dft", "known_error": "In our tests its isomer shifts missed 16 measured ones by 0.5 mm/s on average, and its quadrupole couplings missed 83 measured ones of various elements, three of them Sb's, by 10% in the median."}, "notes": ["The parameters are for atoms at rest. Velocities are for the γ ray of 37.13 keV. The coupling is eQVzz, for the ground level's tabulated quadrupole moment Q of −543 mb (Stone, IAEA, INDC(NDS)-0833, 2021).", "The isomer shift is against InSb, from the density at the nucleus by a straight line that is fitted to the measured shifts of 16 sites. In our tests that line put InSb itself at +0.47 mm/s, and not at zero. How well it ranks similar crystals hasn't been tested.", "Spin–orbit coupling is left out, which can move the gradients at and beside Sn, Sb and Te. In our tests it moved some heavy elements' by next to nothing, and Bi's in Bi₂Se₃ by over half."], "caution": "Some of these results are doubtful; see the notes after them.", "values": {"sites": {"Sb": {"isomer_shift_mm_per_s": -6.08, "quadrupole_coupling_mm_per_s": -1.16, "Vzz_1e21_V_per_m2": 2.64, "asymmetry": 0, "Vzz_axis": "along c"}}}, "structure": {"cell": {"a": 4.264, "c": 24.431}, "sites": [["Sn", "2d", "1/3", "2/3", 0.1653], ["Sn", "2d", "1/3", "2/3", 0.4207], ["Sb", "1a", 0, 0, 0], ["Te", "1b", 0, 0, 0.5], ["Te", "2c", 0, 0, 0.2318], ["Te", "2d", "1/3", "2/3", 0.6467], ["Te", "2d", "1/3", "2/3", 0.9248]], "relaxed_in": "r²SCAN+rVV10", "starting_structure": "a calculated one from the Alexandria database"}, "ground_state": {"method": "r²SCAN+rVV10", "program": "dft", "energy_above_hull_meV_per_atom": 5, "magnetic_order": "none"}, "notes_on_the_results": {"notes": ["At Sb, a coarser mesh of k-points changes the quadrupole coupling by 0.19 mm/s.", "By Löwdin's projections, Sb's valence shell holds 1.92 s and 2.79 p electrons, of which the p orbital along the axis of Vzz holds 0.92 electrons, and the two across it 0.94 each on average. These counts move charge from anions to cations, so they compare only between sites with like neighbours, and to about 0.03 electron. In our tests an imbalance of under 0.2 electron followed the gradient poorly. In a few test crystals an s electron was worth about −19 mm/s of shift, and a p electron +1."]}, "run_times": {"this_property": ["r²SCAN+rVV10 single point with electric field gradients, 2 runs (12 atoms): 14 s (288 k-points) and 18 s (576 k-points) on 16 vCPUs (AMD EPYC).", "r²SCAN+rVV10 single point (12 atoms, 288 k-points): 19 s on 16 vCPUs (AMD EPYC).", "Together these used 14 vCPU-minutes."]}}